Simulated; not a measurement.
{"formula": "Ni2(SeO3)F2", "space_group": "Pnma", "property": "electric field gradients and quadrupole couplings", "method": {"name": "r²SCAN+U (U = 2.4 eV on Ni)", "program": "our DFT code", "known_error": "In our tests on 74 crystals, none a known magnet or with a U, 83 quadrupole couplings lay typically 10% from the measured ones, but small ones can be far off, and in four salts with nearly degenerate d orbitals Fe's Mössbauer splittings were mostly 1.6 to 3 times too large."}, "notes": ["The gradients are for atoms at rest. Vzz is the tensor's principal value of largest size. A coupling is the size of eQVzz/h, for the isotope's tabulated quadrupole moment Q (Stone, IAEA, INDC(NDS)-0833, 2021). A site's number counts its element's sites in the structure's order.", "The gradient at Ni is less sure than the known error says. In our repeats of gradients over 0.3 × 10²¹ V/m² that passed our other checks, our DFT code's and VASP's sizes differed by over a quarter at 17 of 48 sites of Ni and 12 of 44 of Ir, against 4% of all others.", "The gradients are those of the magnetic state, whose order, uneven filling of the orbitals or slight distortion can give a site a gradient or an asymmetry that the structure's symmetry forbids. Where it makes a site's atoms differ, the largest is given. An NQR line leaves out the hyperfine field of that order, which would split it.", "The remaining notes are on the crystal's structure and ground state.", "In our tests on oxides of divalent Mn or Ni, the gap in r²SCAN with a U was mostly too narrow, by up to 1.8 eV.", "r²SCAN+U can choose the wrong magnetic order, or give one to a crystal that really has none."], "structure": {"cell": {"a": 7.166, "b": 9.926, "c": 5.24}, "sites": [["Ni", "8d", 0.0891, 0.0626, 0.2484], ["Se", "4c", 0.3158, 0.25, 0.6501], ["O", "4c", 0.1651, 0.25, 0.3906], ["O", "8d", 0.0371, 0.6203, 0.0781], ["F", "8d", 0.1607, 0.5462, 0.5702]], "relaxed_in": "r²SCAN+U (U = 2.4 eV on Ni)", "starting_structure": "a guess, made by putting other elements into another crystal's structure, and relaxing or resizing it with learned potentials"}, "values": {"sites": {"Ni": {"Vzz_1e21_V_per_m2": -1.95, "asymmetry": 0.26, "isotope": "61Ni", "quadrupole_coupling_size_MHz": 7.63, "highest_NQR_line_MHz": 3.86}, "Se": {"Vzz_1e21_V_per_m2": -37.0, "asymmetry": 0.05}, "O1": {"Vzz_1e21_V_per_m2": 13.3, "asymmetry": 0.79, "Vzz_axis": "towards a neighbouring Se", "isotope": "17O", "quadrupole_coupling_size_MHz": 8.26, "highest_NQR_line_MHz": 2.26}, "O2": {"Vzz_1e21_V_per_m2": 13.6, "asymmetry": 0.39, "Vzz_axis": "towards a neighbouring Se", "isotope": "17O", "quadrupole_coupling_size_MHz": 8.44, "highest_NQR_line_MHz": 2.46}, "F": {"Vzz_1e21_V_per_m2": -7.83, "asymmetry": 0.31}}}, "ground_state": {"method": "r²SCAN+U", "program": "our DFT code", "energy_above_hull_meV_per_atom": 0, "magnetic_order": "antiferromagnetic"}, "notes_on_the_results": {"notes": ["By Löwdin's projections, O1's p orbital along the axis of Vzz holds 1.43 electrons, and the two across it 1.82 each on average; O2's p orbital along the axis of Vzz holds 1.43 electrons, and the two across it 1.81 each on average. These counts move charge from anions to cations, so they compare only between sites with like neighbours, and to about 0.03 electron. In our tests such counts followed large changes of a gradient, but not always those of about 10%."]}, "run_times": {"this_property": ["Our DFT code, r²SCAN+U single point with electric field gradients (32 atoms, 108 k-points, spin-polarised): 79 s on 16 vCPUs (AMD EPYC).", "Our DFT code, r²SCAN+U single point (32 atoms, 108 k-points, spin-polarised): 89 s on 16 vCPUs (AMD EPYC).", "Together these used 45 vCPU-minutes."]}}